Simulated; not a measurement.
{"formula": "Ag3BS4", "space_group": "Pmn2_1", "property": "optical response and colour of a metal", "method": {"name": "r²SCAN", "program": "dft", "known_error": "In our tests on 21 metals, its reflectance near 633 nm missed the measured one by 4 percentage points in the median, but by 19 to 28 in copper, TiN and AuAl₂, and in an earlier test by 38 in VN."}, "notes": ["The spectrum is that of independent particles, without local fields or spin–orbit coupling. The free electrons' damping isn't calculated, but taken as 0.1 eV. The transitions between bands are smeared by 0.1 eV, and their lifetimes, which would smooth peaks and dips, are left out.", "A reflectance is a flat surface's at normal incidence, and the colour is that of its mirror reflection in daylight. They and ε are means over polarisations. The film is free-standing and has that mean ε, and the sunlight is AM1.5G. The sphere is far smaller than the wavelength, and a value for a range is a mean over photon energy. The dip is the lowest clear local minimum from 390 to 750 nm, and its place is only rough.", "r²SCAN puts the filled d bands of Ag too high, so any transitions from them begin too low, in a true metal by some tenths of an eV.", "The lowest plasmon is taken as the first energy at which ε₁ rises through zero with an ε₂ under 2, or under 5 if that zero is sharp. The strongest peak of energy loss can lie far higher. Over 8 eV ε₁ often grazes zero, so the plasmon can be many eV wide, and another zero could have counted. Its energy hasn't been tested against measurement."], "structure": {"cell": {"a": 7.259, "b": 6.375, "c": 6.624}, "sites": [["Ag", "2a", 0, 0.0987, 0], ["Ag", "4b", 0.2292, 0.6881, 0.0064], ["B", "2a", 0, 0.8204, 0.4665], ["S", "2a", 0, 0.1046, 0.3738], ["S", "2a", 0, 0.8059, 0.7534], ["S", "4b", 0.2214, 0.684, 0.3771]], "relaxed_in": "r²SCAN", "starting_structure": "a calculated one from the Alexandria database"}, "values": {"unscreened_plasma_energy_of_free_electrons_eV": 2.74, "least_unscreened_plasma_energy_over_polarisations_eV": 1.78, "polarisation_of_plasmon_and_onset": "along c", "lowest_plasmon_eV": 17.71, "interband_onset_eV": null, "reflectance_percent": {"450 nm": 10, "550 nm": 11, "633 nm": 28, "650 nm": 31}, "permittivity_at_633_nm": {"ε1": -0.47, "ε2": 2.4}, "dip_in_reflectance": {"wavelength_nm": 490, "reflectance_percent": 8}, "interband_ε2": {"0.5 eV": 34, "0.75 eV": 16, "1 eV": 9.2, "1.25 eV": 5.5, "1.5 eV": 5.5, "2 eV": 2.0, "3 eV": 1.0, "5 eV": 5.9}, "plasmonic_quality_−ε1/ε2_at_633_nm": 0.19, "colour_CIELAB": {"L*": 43, "a*": 22, "b*": 9, "C*": 24}, "sunlight_absorbed_by_an_opaque_piece_percent": 62, "daylight_through_a_10_nm_film_percent": 82, "width_of_hyperbolic_range_eV": 0.0, "absorption_of_a_small_sphere_in_water_um2_per_um3": {"400 to 700 nm": 16, "700 to 1350 nm": 22}, "mean_interband_ε2_from_800_to_2500_nm": 12}, "ground_state": {"method": "r²SCAN", "program": "dft", "energy_above_hull_meV_per_atom": 96, "magnetic_order": "none"}, "notes_on_the_results": {"notes": ["The free electrons' plasma energy is 2.74 eV (1.8 along a, 1.9 along b and 4.0 along c). The plasmon is given for light polarised along c, where the crystal conducts best. That polarisation's ε₁ first rises through zero at 1.81 eV, but with an ε₂ of 2.2 that is too damped to count as a plasmon. With such a loss a zero counts only if its width is under a fifth of its energy, and this one's width is 0.63 eV. The lowest zero that is sharp, or has little loss, is the plasmon at 17.71 eV. By axis, the lowest plasmons are: none under 8 eV (a zero at 2.09 eV is too damped) along a, 2.09 eV along b and none under 8 eV (a zero at 1.81 eV is too damped) along c.", "Up to 8 eV, the mean ε₂ of the transitions between bands has a local peak of 7.0 at 6.5 eV. For light polarised along c, the ε₂ of the transitions between bands is already over 1 at 0.3 eV, the lowest energy that is looked at, so no onset is given. A clear window, in which it stays under 1 just above the plasmon, is looked for only where the plasmon lies under 5 eV.", "At 633 nm, by axis, ε is −1.3 + 3.1i along a, −1.3 + 2.3i along b and 1.1 + 1.8i along c. Depending on the polarisation, it reflects 36% along a, 38% along b and 10% along c, a contrast of 28 points.", "Between 0.5 and 5 eV, a small sphere of it in water absorbs with its most prominent peak at 1.90 eV, where its cross-section for each volume is 37 μm² per μm³ and ε is −1.8 + 2.8i for the polarisation that absorbs most. The sphere's plasmon needs ε₁ near −3.5 and a small ε₂.", "From 1.81 eV to 2.08 eV, ε₁ is negative for one polarisation and positive for another. But to count as hyperbolic it has to be larger in size than ε₂ in both, and no such range is 0.05 eV wide. Within that stretch it comes nearest at 1.95 eV, where ε is −1.3 + 3.2i along a, −1.4 + 2.3i along b and 1.1 + 1.8i along c."]}, "run_times": {"this_property": ["r²SCAN single point with independent-particle optics (16 atoms, 200 k-points, 100-point k-mesh for the optics, 175 bands, k·p interpolation between the k-points): 2.2 min on 4 vCPUs (AMD EPYC)."]}}